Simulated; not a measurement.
{"title": "The binding of Si–P pairs in Cu", "host": {"structure": "face-centred cubic", "space_group": "Fm-3m (225)", "sites_in_the_supercell": 108, "its_shortest_side_Å": 10.7}, "method": "Plane-wave PAW DFT in VASP 6.6.1, at 0 K and with no zero-point energy, in one periodic supercell of the ideal crystal. The learned potential PET-MAD proposed starts, and r²SCAN relaxed them. PBEsol and RPBE are single points on those structures, scaled to each one's own volume, and might themselves prefer others. All three share r²SCAN's corrections for a denser k-mesh and for elastic images. Relaxations were at a fixed lattice, at 420 eV on a 2×2×2 shifted mesh. The pairs' began shaken, and any symmetry that they nearly ended with was then made exact. The guests' values are from final single points at 500 eV, on a 4×4×4 shifted mesh, with Gaussian smearing of 0.2 eV extrapolated to none. The denser mesh is 6×6×6 shifted, with r²SCAN's density held, so VASP warns of its stress and forces, which aren't used. The potential relaxed 16 placings of the pair, and r²SCAN 3 of those: the nearest few, and the potential's lowest. So a lower form, or a bound one further apart, can have been missed. Sites are compared without the correction for images, with a replaced atom going to the bulk. No run with a guest had spin.", "definitions": "A binding energy is the total energy of the two lone guests' cells, less that of the pair's cell and the perfect one, so it's positive where they attract. It's corrected for each cell's elastic energy with its periodic images, by point dipoles in an anisotropic continuum, from r²SCAN's stresses and stiffness in all three methods. Each guest is on the site that r²SCAN found lowest for it alone, of those listed as tried, and may shift in a pair. Only the lowest place of each sort is given, and another, such as a second kind of void, can lie within 0.03 eV. The host lacks only the atoms that the guests replace. No further vacancy, antisite or third guest takes part, and nothing precipitates, though any of those may lie far lower. Spins are collinear, with no spin–orbit coupling. A relaxation volume is that by which the free crystal would swell, and a moment is that in the atom's own sphere. A guest's neighbours are the host's atoms up to 0.35 Å beyond its nearest. A lone guest's offset of under 0.1 Å from its site may only be left from a shaken start.", "lab_check": "Pairs of two substitutional guests narrowly missed one of our marks against measurements. For five first-neighbour pairs of In in Cu and Ag, measured by perturbed angular correlation (tabulated by Baumvol et al., Phys. Rev. B 22, 5115), r²SCAN's mean error is 0.032 eV, or 29% of their mean binding, where the mark was 30%. But its mean error in their differences is 78% of the mean difference, where the mark was 70%. The sign is right in those five, and in five of six others of In in Ag (measured by Sternik and Królas). The sixth, In–Mn, attracts in the lab, while r²SCAN finds next to no binding. No other host, and no non-metal guest, was checked.", "known_errors": "The cell's size is probably the largest error. Going from 108 to 256 atoms moved r²SCAN's binding energy of the closest pair by 0.004 eV (2%) for Al–Al in Cu and 0.005 (10%) for Cu–Cu in Al, but by 0.08 (48%) for Ti–O in Al, whose greatest fell by 0.06 (60%). So one of under about 0.1 eV may be the cell's, even where the methods agree. Relaxing at the coarser settings can leave 0.02 eV, which is 20% of a weak binding of 0.1 eV. In five cases, denser meshes moved r²SCAN's by up to 0.024 eV (at most 14% of a case's largest), and the other two methods', with the shared correction, by up to 0.04 (at most 42%). In two, a higher cutoff with harder datasets moved them by up to 0.008 eV (5%). Those tests moved a lone guest's relaxation volume by up to 1.3 Å³ (20%). A harder search with the same potential, from another seed, found no lower pair in 6 of 6 cases. All these tests were in Al or Cu, but for one of the self-consistent mesh in Mo. Halving the smearing moves a binding energy by 0.005 eV on average (5% of a weak one), and by up to 0.025. No second code has repeated these values.", "host's_volume_per_atom_Å³": {"r²SCAN": 11.39, "PBEsol": 11.31, "RPBE": 12.41}, "lone_guests_in_r²SCAN": {"Si": {"site": "in place of Cu", "neighbours_Å": "12 Cu at 2.52", "off_its_site_Å": 0.0, "Bader_charge": 0.11, "principal_elastic_dipoles_eV": [0.8, 0.8, 0.8]}, "P": {"site": "in place of Cu", "other_sites_tried_eV_above_it": {"between the sites": 2.35}, "neighbours_Å": "12 Cu at 2.53", "off_its_site_Å": 0.0, "Bader_charge": -0.57, "relaxation_volume_Å³": 1.1, "principal_elastic_dipoles_eV": [1.2, 1.2, 1.2]}}, "pairs": [{"distance_Å": 2.89, "binding_energy_eV": {"r²SCAN": -0.236, "PBEsol": -0.207, "RPBE": -0.117}, "of_which_the_corrections_eV": {"for_images": 0.003, "to_the_densest_mesh": 0.028}, "r²SCAN": {"their_sites'_distance_Å": 2.53, "shared_neighbours": 4, "host's_largest_move_Å": 0.06, "Si": {"neighbours_Å": "1 Cu at 2.42, 4 Cu at 2.46, 2 Cu at 2.54, 4 Cu at 2.56", "off_its_site_Å": 0.16, "Bader_charge": 0.14}, "P": {"neighbours_Å": "1 Cu at 2.37, 4 Cu at 2.45, 2 Cu at 2.56, 4 Cu at 2.60", "off_its_site_Å": 0.21, "Bader_charge": -0.56}}}, {"distance_Å": 3.7, "binding_energy_eV": {"r²SCAN": -0.014, "PBEsol": -0.024, "RPBE": 0.022}, "of_which_the_corrections_eV": {"for_images": 0.001, "to_the_densest_mesh": 0.027}, "r²SCAN": {"their_sites'_distance_Å": 3.57, "shared_neighbours": 4, "change_in_relaxation_volume_Å³": 0.0, "host's_largest_move_Å": 0.03, "Si": {"neighbours_Å": "4 Cu at 2.50, 4 Cu at 2.52, 4 Cu at 2.55", "off_its_site_Å": 0.05, "Bader_charge": 0.09}, "P": {"neighbours_Å": "4 Cu at 2.49, 4 Cu at 2.52, 4 Cu at 2.59", "off_its_site_Å": 0.08, "Bader_charge": -0.57}}}, {"distance_Å": 4.4, "binding_energy_eV": {"r²SCAN": -0.018, "PBEsol": -0.019, "RPBE": 0.01}, "of_which_the_corrections_eV": {"for_images": 0.001, "to_the_densest_mesh": 0.016}, "r²SCAN": {"their_sites'_distance_Å": 4.37, "shared_neighbours": 2, "host's_largest_move_Å": 0.03, "Si": {"neighbours_Å": "3 Cu at 2.51, 6 Cu at 2.52, 3 Cu at 2.53", "off_its_site_Å": 0.02, "Bader_charge": 0.11}, "P": {"neighbours_Å": "1 Cu at 2.51, 4 Cu at 2.52, 2 Cu at 2.53, 3 Cu at 2.54, 2 Cu at 2.55", "off_its_site_Å": 0.02, "Bader_charge": -0.57}}}], "greatest_binding_energy_of_these_eV": {"r²SCAN": -0.014, "PBEsol": -0.019, "RPBE": 0.022}, "the_methods'_agreement": {"the_closest_form": "repels in r²SCAN, PBEsol and RPBE", "each_method's_lowest_form": "is within 0.02 eV of no binding in r²SCAN and PBEsol; attracts in RPBE", "methods_that_prefer_another_form_than_r²SCAN's_by_over_0.02_eV": "none"}, "atoms_near_r²SCAN's_lowest_pair_Å": "Si 0.00 0.00 0.00; P -3.70 0.00 0.00; Cu -5.43 1.80 0.00; Cu -5.43 0.00 1.80; Cu -5.43 -1.80 0.00; Cu -5.43 0.00 -1.80; Cu 1.74 1.79 0.00; Cu 1.74 0.00 1.79; Cu 1.74 -1.79 0.00; Cu 1.74 0.00 -1.79; Cu -0.05 1.78 1.78; Cu -0.05 -1.78 1.78; Cu -0.05 1.78 -1.78; Cu -0.05 -1.78 -1.78; Cu -3.63 1.78 1.78; Cu -3.63 -1.78 1.78; Cu -3.63 1.78 -1.78; Cu -3.63 -1.78 -1.78; Cu -1.83 1.78 0.00; Cu -1.83 0.00 1.78; Cu -1.83 -1.78 0.00; Cu -1.83 0.00 -1.78", "doubts": ["Some of these results are doubtful; see the notes after them."], "notes_on_the_results": {"doubts": ["At 3.70 Å, the correction to the densest mesh is over half the size of r²SCAN's binding energy, and a denser one could change it again. The methods share that correction, so their agreement doesn't test it."]}, "run_times": ["a reference's energy against its size, by r²SCAN in VASP (1 atoms): 138 s on 32 vCPUs (AMD EPYC).", "a reference's energy against its size, by PBEsol in VASP (1 atoms): 50 s on 32 vCPUs (AMD EPYC).", "a reference's energy against its size, by RPBE in VASP (1 atoms): 55 s on 32 vCPUs (AMD EPYC).", "a relaxation by r²SCAN at the quick settings, in VASP, 12 runs (108 to 109 atoms): 539 to 5,994 s each on 32 vCPUs (AMD EPYC, Intel Xeon).", "the strained host, for its stiffness, by r²SCAN in VASP, 6 runs (1 atoms): 391 to 592 s each on 32 vCPUs (AMD EPYC).", "tests of the perfect cell for a distortion and a moment, by r²SCAN in VASP (108 atoms): 4,659 s on 32 vCPUs (AMD EPYC).", "a single point by r²SCAN at the final settings, and on a denser mesh with its density held, in VASP, 8 runs (108 to 109 atoms): 1,331 to 8,943 s each on 32 vCPUs (AMD EPYC, Intel Xeon).", "a search with the learned potential PET-MAD, 5 runs: 32 to 179 s each on 8 vCPUs (AMD EPYC, Intel Xeon).", "a single point by PBEsol at the final settings, in VASP, 6 runs (108 atoms): 366 to 1,850 s each on 32 vCPUs (AMD EPYC, Intel Xeon).", "a single point by RPBE at the final settings, in VASP, 6 runs (108 atoms): 449 to 3,442 s each on 32 vCPUs (AMD EPYC)."]}